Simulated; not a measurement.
{"formula": "MgAlCrO4", "space_group": "Imma", "property": "surface energy and band edges", "of": {"face": "(0 0 1)", "terminations": ["Mg, with 2 O at 0.87 Å beneath it as cut", "Al2O4, with Mg at 1.03 Å beneath it as cut"]}, "method": {"name": "r²SCAN+U (U = 1 eV on Cr) on a slab", "program": "dft"}, "notes": ["The cut breaks 6.0 Al–O (1.91 Å), 6.0 Cr–O (2.00 Å) and 6.0 Mg–O (1.97 Å) bonds per nm², for the two new faces together.", "The slab's two sides differ, so its energy and stress are their means, and any pair of numbers is in the order of the terminations.", "With a U, the d or f electrons at a face may have several states, and no other was sought.", "The slab is bare and stoichiometric. A learned potential (PET-OMat) chose its cut.", "The remaining notes are on the crystal's structure and ground state.", "In our tests on oxides, the gap in r²SCAN with a U missed measured ones by 0.5 eV on average, and was about as often too wide as too narrow.", "r²SCAN+U can choose the wrong magnetic order, or give one to a crystal that really has none."], "caution": "Some of these results are doubtful; see the notes after them.", "structure": {"cell": {"a": 5.765, "b": 5.825, "c": 8.265}, "sites": [["Mg", "4e", 0, 0.25, 0.6254], ["Al", "4c", 0.25, 0.25, 0.25], ["Cr", "4a", 0, 0, 0], ["O", "8h", 0, 0.0296, 0.2412], ["O", "8i", 0.2331, 0.25, 0.0198]], "relaxed_in": "r²SCAN+U (U = 1 eV on Cr)", "starting_structure": "a calculated one, made by putting other elements into a structure from the Materials Project or the Crystallography Open Database and relaxing it with the learned potential PET-OMat", "slab": {"atoms": 84, "thickness_A": 24.8, "surface_cell": {"a": 5.76, "b": 5.82, "gamma": 90.0}}}, "values": {"mean_surface_energy_J_per_m2": null, "ionisation_energy_eV": null, "electron_affinity_eV": null}, "ground_state": {"method": "r²SCAN+U", "program": "dft", "energy_above_hull_meV_per_atom": 2, "magnetic_order": "antiferromagnetic"}, "notes_on_the_results": {"notes": ["As cut, the slab has an electric field inside, from a polar cut or from charge that passes between its sides, and it wasn't relaxed. Another termination of this face needn't have one. Such a field tilts a slab's levels, and makes its energy depend on its thickness. So its figures are unreliable, and none is given as a value."], "on_the_method": {"known_error": "None applies, since it gives no value."}}, "run_times": {"this_property": ["The learned potential PET-OMat, first guess at the structure, which DFT may not use (28 atoms): 7 s on 4 vCPUs (Intel Xeon).", "The learned potential PET-OMat, screening and relaxations of candidate slabs, 6 runs: from 13 s (at most 96 atoms) to 5.8 min (at most 200 atoms, 6 faces) on 16 vCPUs, summing to 17 min.", "r²SCAN+U relaxation in a fixed cell, 6 runs (spin-polarised, cell with vacuum): from 56 s (84 atoms, 4 k-points, 5 steps) to 34 min (224 atoms, 8 k-points, 8 steps) on 16 vCPUs, summing to 44 min.", "r²SCAN+U single point, 3 runs (spin-polarised): from 25 s (28 atoms, 54 k-points) to 2.6 min (84 atoms, 9 k-points, cell with vacuum) on 4 vCPUs (Intel Xeon), summing to 3.5 min.", "r²SCAN+U single point, 21 runs (spin-polarised): from 9 s (28 atoms, 60 k-points) to 21 min (84 atoms, 100 k-points, cell with vacuum) on 16 vCPUs, summing to 90 min.", "r²SCAN+U single point (224 atoms, 30 k-points, spin-polarised, cell with vacuum): 19 min on 32 vCPUs (Intel Xeon).", "r²SCAN+U single point with band energies, 3 runs (spin-polarised, cell with vacuum): from 3.2 min (140 atoms, 9 k-points, bands at 16 k-points) to 64 min (224 atoms, 10 k-points, bands at 13 k-points) on 16 vCPUs, summing to 73 min.", "r²SCAN+U single point with band energies (28 atoms, 24 k-points, bands at 1 k-point, spin-polarised): 20 s on 4 vCPUs (Intel Xeon).", "HSE06 single point with band energies (28 atoms, 24 k-points, bands at 2 k-points, spin-polarised): 82 s on 16 vCPUs (Intel Xeon).", "HSE06 single point, 3 runs (spin-polarised, cell with vacuum): from 2.8 min (56 atoms, 9 k-points) to 11 min (140 atoms, 3 k-points) on 16 vCPUs, summing to 21 min.", "Together these used 76 vCPU-hours.", "These runs were for 7 cuts of its faces together."]}}